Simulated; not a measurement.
{"formula": "Hg3ZrSe2Cl6", "space_group": "P2_1/c", "property": "electronic permittivity and Born charges", "method": {"name": "HSE06 perturbation theory, with the ions held, on the structure from r²SCAN+rVV10", "program": "dft", "known_error": "In our tests of HSE06 on 19 crystals without moments, the electronic permittivity was typically 2% from the measured one, and at worst 35% too low."}, "notes": ["Those differ slightly, which adds to the error of any difference between the runs, and can by itself fail a check.", "The indices and the reflectance, at normal incidence, hold well below the gap and above the vibrations, and the polarisability is by Clausius and Mossotti's relation. A single permittivity is a mean over directions, and the single index and the reflectance follow from the mean electronic permittivity. The principal indices are listed lowest first, and the birefringence is their spread.", "Tensors have x along a and y in the plane of a and b, and a Born tensor is that of the atom at its site's listed position, with a row for each direction of the field. An element's sites are numbered in the structure's order.", "The structure's stability wasn't tested in HSE06.", "The values leave out spin–orbit coupling.", "The remaining notes are on the crystal's structure and ground state.", "The gap of a halide in r²SCAN+rVV10 is typically 25 to 35% too narrow, by our tests."], "values": {"electronic_permittivity": 4.49, "refractive_index": 2.12, "principal_refractive_indices": [1.979, 2.18, 2.19], "birefringence": 0.211, "reflectance_below_the_gap": 0.129, "electronic_polarisability_Å3_per_formula_unit": 41.5, "electronic_permittivity_tensor": [[3.92, 0, -0.08], [0, 4.8, 0], [-0.08, 0, 4.75]], "born_charges_e": [{"site": "Hg1", "mean": 2.02, "tensor": [[1.59, -0.08, -0.29], [0.16, 1.9, -0.15], [0.54, -0.15, 2.57]]}, {"site": "Hg2", "mean": 1.82, "tensor": [[1.46, 0.12, 0.1], [-0.58, 2.3, 0.39], [-0.44, 0.35, 1.72]]}, {"site": "Zr", "mean": 5.38, "tensor": [[5.72, -0.44, -0.18], [0.39, 5.17, -0.09], [0.25, -0.09, 5.25]]}, {"site": "Se", "mean": -0.84, "tensor": [[-0.12, 0.04, 0.04], [0.13, -1.26, 0.01], [0.07, -0.1, -1.14]]}, {"site": "Cl1", "mean": -1.59, "tensor": [[-2.0, 0.96, -0.58], [1.03, -1.47, 0.13], [-0.62, 0.13, -1.31]]}, {"site": "Cl2", "mean": -1.55, "tensor": [[-1.52, 0.16, 0.97], [0.08, -1.02, -0.26], [0.88, -0.25, -2.09]]}, {"site": "Cl3", "mean": -1.55, "tensor": [[-1.48, -0.81, -0.29], [-0.75, -2.08, -0.45], [-0.3, -0.43, -1.09]]}]}, "structure": {"cell": {"a": 6.549, "b": 7.509, "c": 13.154, "beta": 92.37}, "sites": [["Hg", "2a", 0, 0, 0], ["Hg", "4e", 0.0039, 0.1984, 0.264], ["Zr", "2d", 0.5, 0, 0.5], ["Se", "4e", 0.1885, 0.5394, 0.6699], ["Cl", "4e", 0.1784, 0.6468, 0.9411], ["Cl", "4e", 0.3508, 0.0564, 0.6666], ["Cl", "4e", 0.3637, 0.2148, 0.9319]], "relaxed_in": "r²SCAN+rVV10", "starting_structure": "a measured one from the Crystallography Open Database"}, "ground_state": {"method": "r²SCAN+rVV10", "program": "dft", "energy_above_hull_meV_per_atom": 0, "magnetic_order": "none"}, "notes_on_the_results": {"notes": ["The field's first k-mesh was too coarse, so HSE06's response is from a finer one.", "Light that passes straight through the layers has indices of 2.179 and 2.190, which differ by 0.011."]}, "run_times": {"this_property": ["HSE06 single point (24 atoms, 4 k-points): 13 s on 16 vCPUs (AMD EPYC).", "HSE06 DFPT permittivity and Born charges with their ground state (24 atoms, 4 k-points): 21 min on 16 vCPUs (Intel Xeon).", "r²SCAN DFPT permittivity and Born charges with their ground state (24 atoms, 4 k-points): 1.8 min on 16 vCPUs (Intel Xeon).", "r²SCAN DFPT permittivity and Born charges with their ground state (24 atoms, 18 k-points, further k-points of its own for the field's response): 1.7 min on 4 vCPUs (Intel Xeon 6975P-C).", "HSE06 DFPT permittivity and Born charges with their ground state (24 atoms, 18 k-points, further k-points of its own for the field's response): 2.3 min on 32 vCPUs (AMD EPYC).", "Together these used 7.4 vCPU-hours."]}}